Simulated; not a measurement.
{"formula": "SnGeS3", "space_group": "P2_1/c", "property": "relaxed structure and ground state", "method": {"name": "MS2", "program": "VASP 6.6.1", "in_general": "The crystal is relaxed with density functional theory in VASP, a plane-wave PAW code, using MS2, a meta-GGA functional, with spin. DFT starts from a learned potential's guess (PET-MAD or PET-OMat) where that lies near the starting structure, and from the starting structure too where the guess goes far. A few collinear magnetic orders are tried wherever a moment survives, and the relaxation keeps the starting symmetry unless such an order lowers it. All this is at 0 K, for perfectly ordered crystals, without zero-point energy, spin–orbit coupling, a Hubbard U or long-range dispersion forces. VASP gives the energies, forces and stresses, and our own optimiser moves the atoms and the cell, with the stress corrected for the finite cutoff. In our tests, runs on one structure settled in states up to 0.17 eV per atom apart, and volumes were up to 8% too small."}, "values": {"volume_Å3_per_atom": 26.12, "density_g_per_cm3": 3.66, "formation_energy_eV_per_atom": -0.427, "band_gap_eV": 1.84, "least_direct_gap_eV": 1.84, "magnetic_order": "none"}, "structure": {"cell": {"a": 7.568, "b": 10.525, "c": 6.812, "beta": 105.69}, "sites": [["Sn", "4e", 0.1244, 0.0688, 0.2817], ["Ge", "4e", 0.3056, 0.7178, 0.4887], ["S", "4e", 0.0542, 0.6676, 0.9051], ["S", "4e", 0.2132, 0.5195, 0.4245], ["S", "4e", 0.5039, 0.2286, 0.6973]], "relaxed_in": "MS2", "starting_structure": "a measured one from the Crystallography Open Database", "before_relaxation": {"space_group": "P2_1/c", "cell": {"a": 7.27, "b": 10.197, "c": 6.846, "beta": 105.34}, "sites": [["Sn", "4e", 0.1247, 0.0815, 0.2738], ["Ge", "4e", 0.3189, 0.7084, 0.4967], ["S", "4e", 0.0519, 0.6783, 0.9191], ["S", "4e", 0.2241, 0.5054, 0.4132], ["S", "4e", 0.4874, 0.2158, 0.6856]]}}, "measured": ["Measured at an unlisted temperature: a = 7.270 Å, b = 10.197 Å, c = 6.846 Å and β = 105.34° (Sejkora et al., European Journal of Mineralogy, 2001; COD 9005509). The relaxed volume is 6.7% larger. In the measured cell, the relaxed fractional coordinates put every atom within 0.19 Å of its measured place."], "notes_on_the_results": {"notes": ["Relaxed SnGeS₃: space group P2_1/c, 20 atoms in the primitive cell, 26.12 Å³ per atom, 3.66 g/cm³", "Neighbours: Sn has 5 S at 2.61 to 3.20 Å [2 more S at 3.74 to 3.83 Å]. Ge has 4 S at 2.19 to 2.24 Å [GeS₄ tetrahedron, angles 100 to 121°]. S1 has 1 Ge at 2.19 Å and 3 Sn (1 at 2.72, 1 at 3.00 and 1 at 3.20 Å). S2 has 1 Ge at 2.21 Å and 2 Sn at 2.61 and 2.85 Å. S3 has 2 Ge at 2.23 and 2.24 Å (102° apart). The shortest Ge–Ge distance is 3.47 Å and Sn–Ge 3.63 Å.", "The strongest bonds, judged by their lengths, form layers, and the shortest contact between those is Sn–S at 3.74 Å.", "DFT ends in this structure both from the starting structure and from a learned potential's guess.", "Formation energy: −0.427 eV per atom, from white Sn (space group I4_1/amd; MS2 puts this form 43 meV per atom lower than grey Sn), Ge (space group Fd-3m) and orthorhombic S₈ (space group Fddd).", "Magnetism: no moments survive from a start with parallel spins.", "Band gap (MS2): 1.84 eV, direct, at the zone-boundary point k = (0.5, 0, 0). Here k is in the reciprocal axes of the conventional cell."]}, "run_times": {"this_calculation": ["VASP, MS2 single point, 2 runs (20 atoms, 12 k-points, spin-polarised, light settings): 5.7 to 10 min each on 16 vCPUs (AMD EPYC).", "The learned potential PET-OMat, finite-difference Hessian to precondition DFT's relaxation, 3 runs (20 atoms): 11 s each on 4 vCPUs (AMD EPYC), summing to 33 s.", "VASP, MS2 relaxation, 3 runs (20 atoms): from 18 min (40 k-points, 3 steps) to 28 min (8 k-points, 7 steps) on 16 vCPUs (AMD EPYC), summing to 73 min.", "VASP, MS2 single point with band energies (20 atoms, 20 k-points, bands at 98 k-points): 33 min on 16 vCPUs (AMD EPYC).", "Together these used 32 vCPU-hours."]}}